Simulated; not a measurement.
{"step": "O–H → H on another O, sought towards the channel's middle, in a cell of charge +1", "site": "one of the stack's own O atoms", "place": "3.0 Å into the amorphous Al₂O₃ from interface 1, amorphous InGa₃Zn₂O₈ under amorphous Al₂O₃", "stack": "amorphous Al₂O₃ on amorphous InGa₃Zn₂O₈", "series": ["a proton's hop in amorphous Al₂O₃, towards the channel's middle, in a stack of amorphous Al₂O₃ on amorphous InGa₃Zn₂O₈, by its depth at interface 1, amorphous InGa₃Zn₂O₈ under amorphous Al₂O₃"], "model": "The clean cell has 270 atoms and is 11.0 × 11.0 Å in the plane. It repeats 14 Å of amorphous InGa₃Zn₂O₈ and 11 Å of amorphous Al₂O₃, with no vacuum. The periodic stack has 14 Å of amorphous InGa₃Zn₂O₈ and 11 Å of amorphous Al₂O₃, with two abrupt interfaces and no hydrogen. Both glasses were melted and quenched together, with walls to keep their cations from mixing, on the learned potential NEP89, and then annealed on the learned potential PET-MAD, while a restraint kept the layers from polarising along the normal. This one was chosen from 8 that r²SCAN relaxed, by their energies, gaps, built-in fields and odd coordinations. It was quenched as InGaZnO₄, and Ga then replaced half of the In, evenly in depth and on the sites with fewer neighbours. r²SCAN aged it by keeping whichever of 1022 local disturbances lowered it, and relaxed its atoms and its period at a fixed area. The glass rearranged on that replacement, with atoms moving by up to 2.2 Å, so a site may have other neighbours than in the InGaZnO₄ stack. It is one model of many possible local structures.", "method": "Plane-wave PAW DFT in our DFT code, with waves that fade out about a cutoff of 510 eV and end at 561, the one k-point (¼, ¼, ¼) and 0.01 eV of Gaussian smearing. A model of springs sketched routes for this step, with its possible partners and the sides from which they meet. A learned potential followed those, and proposed 2 routes. The meta-GGA r²SCAN took a single point at each one's top, and relaxed the ends of each, with all atoms free in a fixed lattice. It ran a climbing-image nudged elastic band of five inner images on 2 of them, and the one with about the lowest top is given, with a preference for the named bonds and for low ends. The screened hybrid HSE06 then relaxed that route's ends and band again. The values in the double range-separated hybrid HISS are single points on HSE06's structures. A charge's periodic images are removed by this study's own solution of Komsa and Pasquarello's model for layered dielectrics. A band edge is the bulk's in the same functional, lined up by the potential in its layer. Every functional's start, top and end were solved with a search for lower electronic states. This is one step at one site of one model, and another mechanism can be lower. The energies have no vibrations, tunnelling or temperature.", "known_errors": "Against 10 measured activation energies of H₂'s reaction with dangling bonds and of the H's loss, with zero-point terms, HSE06 was 0.35 eV off on average (16% of their size). That missed our marks, but beat predicting no change between like cases. The others' mean misses were: HISS 0.36 eV (17%), r²SCAN 0.39 eV (18%). At the Si and Ge of a channel, its barriers counted from H₂ in the gas were on average 0.33 eV too low (21%), and its energies to free an H atom 0.48 eV too high (18%). Some of the measured barriers count from H₂ dissolved in the oxide, which could move that first error by 0.1 eV (6%) either way. Those are all in Si, SiGe, SiC or SiO₂, and no other material's, passivant's or step's energy was checked. In 162 cases drawn at random, a wider search from another seed found a top over 0.1 eV lower in r²SCAN for 11, by up to 1.05 eV (65% of its barrier). In 124 cases, VASP's r²SCAN barrier on the same structures differed by 0.01 eV on average (0.9%).", "notes": ["The two paths differ in whether Al150–O236 and Al176–O228 change, so some of the functionals' spread may come from that."], "conventions": "The reaction energy is the end's less the start's. Each is this route's own local minimum, with the reactants or the products side by side, and their lowest form can lie well under it. Atoms keep their numbers in the clean stack, but for added ones and the site's own H, which follow those, and z runs across the layers. Each near atom is given in one periodic image, so a bond may cross the cell's edge. An IAO charge is an atom's charge in our DFT code's intrinsic atomic orbitals. This thin cell's gap is wider than the bulk's, so it can hold a carrier on atoms that it would leave in a thick layer.", "bonds_in_HSE06": {"broken": ["Ga25–O106", "Al150–O236", "O205–H271"], "formed": ["O82–Al149", "O106–H271", "Al171–O205"]}, "barrier_eV": {"HSE06": 0.66, "HISS": 0.77, "r²SCAN": 0.61}, "reverse_barrier_eV": {"HSE06": 0.33, "HISS": 0.44, "r²SCAN": 0.33}, "reaction_energy_eV": {"HSE06": 0.33, "HISS": 0.33, "r²SCAN": 0.29}, "agreement_of_the_functionals": {"spread_of_the_barrier": "0.16 eV, or 24% of HSE06's barrier", "all_give_the_reaction_energy_one_sign": true}, "paths": {"HSE06": {"distance_along_it_angstrom": [0.0, 0.63, 1.34, 1.84, 2.45, 2.98, 3.49], "uncorrected_energy_eV": [0.0, 0.1, 0.68, 0.46, 0.41, 0.37, 0.33], "lengths_angstrom": {"Ga25–O106": [2.07, 2.04, 2.12, 2.21, 2.38, 2.65, 2.85], "O82–Al149": [2.62, 2.66, 2.63, 2.58, 2.26, 2.18, 2.14], "O106–H271": [2.5, 2.07, 1.21, 1.0, 0.98, 0.98, 0.98], "Al150–O236": [2.2, 2.47, 2.54, 2.55, 2.56, 2.57, 2.59], "Al171–O205": [2.46, 2.32, 2.18, 2.03, 1.97, 1.94, 1.93], "O205–H271": [0.97, 0.98, 1.29, 1.81, 2.12, 2.45, 2.77]}}, "r²SCAN": {"distance_along_it_angstrom": [0.0, 0.65, 1.29, 1.81, 2.39, 2.91, 3.45], "uncorrected_energy_eV": [0.0, 0.12, 0.64, 0.43, 0.38, 0.33, 0.29], "lengths_angstrom": {"Ga25–O106": [2.08, 2.06, 2.13, 2.23, 2.4, 2.67, 2.87], "O82–Al149": [2.6, 2.64, 2.61, 2.54, 2.19, 2.13, 2.12], "O106–H271": [2.48, 2.0, 1.22, 1.0, 0.98, 0.98, 0.98], "Al171–O205": [2.44, 2.29, 2.17, 2.03, 1.97, 1.94, 1.93], "Al176–O228": [2.39, 2.31, 2.26, 2.15, 2.1, 2.08, 2.07], "O205–H271": [0.97, 0.98, 1.3, 1.84, 2.12, 2.44, 2.79]}}}, "hydrogen's_vibrations_in_r²SCAN": {"moving_atoms_with_all_others_held": ["H271"], "harmonic_modes_per_cm": {"start": [656, 1073, 3531], "top": ["926i", 1374, 1501], "end": [806, 1089, 3278]}, "zero_point_energy_to_add_eV": {"barrier": {"H": -0.148, "D": -0.105}, "reverse_barrier": {"H": -0.142, "D": -0.101}, "reaction_energy": {"H": -0.005, "D": -0.004}}}, "rates": {"about": "Estimates as (kT/h) exp(−barrier/kT), with any zero-point term above, and with no entropy or tunnelling. They are for atoms that already lie as at that end, so the supply of a reactant isn't in them. A barrier under 0.15 eV has none, nor has a path with no top between its ends, or an end that is held or that lies over a dip. The isotope ratio is from the harmonic partition functions of the modes above. An error of 0.1 eV is a factor of 18 at 125 °C, and of 6 at 400 °C.", "forward at 125 °C": {"log10_per_second": {"HSE06": 6.4, "HISS": 5.0, "r²SCAN": 7.1}, "spread_in_decades": 2.1, "rate_over_that_with_D_for_every_moving_H": 4.0}, "forward at 400 °C": {"log10_per_second": {"HSE06": 9.3, "HISS": 8.5, "r²SCAN": 9.7}, "spread_in_decades": 1.2, "rate_over_that_with_D_for_every_moving_H": 2.5}, "reverse at 125 °C": {"log10_per_second": {"HSE06": 10.5, "HISS": 9.1, "r²SCAN": 10.5}, "spread_in_decades": 1.4, "rate_over_that_with_D_for_every_moving_H": 3.7}, "reverse at 400 °C": {"log10_per_second": {"HSE06": 11.7, "HISS": 10.9, "r²SCAN": 11.7}, "spread_in_decades": 0.8, "rate_over_that_with_D_for_every_moving_H": 2.3}}, "electrons_in_HSE06": {"gap of amorphous InGa₃Zn₂O₈, eV": 2.86, "start": {"iao_charges": {"H271": 0.39, "O106": -0.79, "O205": -0.73}}, "top": {"iao_charges": {"H271": 0.37, "O106": -0.75, "O205": -0.82}}, "end": {"iao_charges": {"H271": 0.38, "O106": -0.72, "O205": -0.91}}}, "ends_in_HSE06": {"start": [{"atom": "H271", "bonds_angstrom": {"O205": 0.968}}, {"atom": "O106", "bonds_angstrom": {"Ga11": 1.881, "Al179": 1.981, "Ga25": 2.068, "In31": 2.393}, "bond_angles_degrees": [84.4, 93.1, 99.3, 110.7, 128.5, 131.1]}, {"atom": "O205", "bonds_angstrom": {"H271": 0.968, "Al183": 1.823, "Al154": 1.888}, "bond_angles_degrees": [98.0, 104.1, 143.7]}], "end": [{"atom": "H271", "bonds_angstrom": {"O106": 0.977}}, {"atom": "O106", "bonds_angstrom": {"H271": 0.977, "Ga11": 1.895, "Al179": 1.959, "In31": 2.392}, "bond_angles_degrees": [86.3, 97.0, 103.4, 109.3, 118.7, 133.1]}, {"atom": "O205", "bonds_angstrom": {"Al183": 1.735, "Al154": 1.781, "Al171": 1.925}, "bond_angles_degrees": [98.2, 119.6, 137.6]}]}, "near_atoms_in_HSE06_angstrom": {"start": {"H271": [-0.37, 0.11, 0.64], "O106": [0.17, -0.31, -1.76], "O205": [0.05, 0.3, 1.49], "O122": [0.2, -2.08, 0.48], "Al179": [-0.03, 1.66, -1.67], "Ga25": [1.61, -1.5, -0.87], "Al183": [0.14, -1.41, 2.12], "O134": [1.72, 1.63, -0.89], "Al171": [2.23, 1.25, 0.87], "O101": [-2.31, -1.07, -0.3], "Ga11": [-1.67, -0.59, -2.04], "Al154": [-0.54, 2.04, 1.92], "O215": [-2.02, 1.66, 0.99], "O216": [-1.86, 1.22, -1.81], "Al178": [-1.39, -2.63, -0.13], "Al164": [-3.09, 0.24, 0.74], "O210": [1.14, 2.66, 1.41], "O117": [2.44, -1.33, -2.61], "O228": [2.37, 0.94, 2.71], "O220": [1.59, -1.68, 3.03], "O112": [0.35, 2.0, -3.35], "Al149": [3.21, 1.6, -1.84], "In31": [1.28, 0.13, -3.84], "O79": [-0.27, 2.27, 3.63], "O82": [4.01, 1.84, 0.64], "Al150": [-1.42, -3.51, 4.09], "O236": [-1.5, -4.76, 5.91]}, "top, those over 0.1 Å from the start": {"H271": [0.0, 0.0, 0.0], "O106": [0.06, -0.23, -1.19], "O205": [0.2, 0.31, 1.23], "O122": [0.26, -2.21, 0.52], "Ga25": [1.66, -1.56, -0.78], "Al183": [0.17, -1.31, 2.04], "Ga11": [-1.73, -0.57, -1.93], "Al154": [-0.49, 1.94, 1.85], "O117": [2.32, -1.2, -2.55], "In31": [1.34, 0.21, -3.95], "Al150": [-1.42, -3.44, 3.96], "O236": [-1.51, -4.87, 6.06]}, "end, those over 0.1 Å from the start": {"H271": [0.07, -0.68, -1.02], "O106": [-0.09, -0.25, -1.89], "O205": [0.33, 0.42, 1.51], "O122": [0.24, -1.91, 0.28], "Ga25": [1.99, -1.75, -0.66], "Al183": [0.2, -1.24, 1.98], "O134": [1.63, 1.43, -0.86], "Al171": [2.03, 1.12, 0.94], "O101": [-2.36, -1.06, -0.39], "Ga11": [-1.96, -0.45, -2.13], "Al154": [-0.47, 1.97, 1.91], "O216": [-1.98, 1.35, -1.82], "Al178": [-1.37, -2.59, -0.25], "O210": [1.2, 2.72, 1.47], "O117": [2.36, -1.36, -2.45], "O228": [2.58, 1.02, 2.74], "Al149": [3.26, 1.56, -1.59], "O82": [3.96, 1.84, 0.41], "Al150": [-1.38, -3.4, 3.94], "O236": [-1.5, -4.83, 6.1]}}, "other_routes_in_r²SCAN": ["Its top lies 0.12 eV over the given one's."], "run_times": ["r²SCAN relaxation in our DFT code (270 atoms): 85 s on 16 vCPUs (AMD EPYC).", "r²SCAN single point with a search for lower states in our DFT code, 4 runs (270 to 271 atoms): 137 to 191 s each on 16 vCPUs (AMD EPYC).", "sketches of the reaction's routes from a model of springs: 8 s on 2 vCPUs (AMD EPYC).", "searches for saddles and their ends with a learned potential, and not DFT (271 atoms): 15 s on one shared H100.", "r²SCAN single point in our DFT code, 2 runs (271 atoms): 52 to 55 s each on 16 vCPUs (AMD EPYC).", "r²SCAN relaxation of a reaction's end in our DFT code, 4 runs (271 atoms): 121 to 168 s each on 16 vCPUs (AMD EPYC).", "r²SCAN elastic band in our DFT code, 2 runs (271 atoms): 624 to 879 s each on 16 vCPUs (AMD EPYC).", "HSE06 relaxation in our DFT code (270 atoms): 25 s on one H200.", "HSE06 single point with a search for lower states in our DFT code (270 atoms): 588 s on 32 vCPUs (AMD EPYC).", "HSE06 relaxation of a reaction's end in our DFT code, 2 runs (271 atoms): 16 to 21 s each on one H200.", "HSE06 elastic band in our DFT code (271 atoms): 77 s on one H200.", "HSE06 single point with a search for lower states in our DFT code, 2 runs (271 atoms): 35 to 40 s each on one H200.", "HSE06 single point with a search for lower states in our DFT code (271 atoms): 37 s on one H100.", "HISS single point with a search for lower states in our DFT code, 2 runs (271 atoms): 50 to 60 s each on one H200.", "HISS single point with a search for lower states in our DFT code (270 atoms): 559 s on 32 vCPUs (AMD EPYC).", "HISS single point with a search for lower states in our DFT code (271 atoms): 77 s on one H100.", "r²SCAN displacements of hydrogen in our DFT code, 3 runs (271 atoms): 209 to 231 s each on 16 vCPUs (AMD EPYC)."]}